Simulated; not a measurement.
{"formula": "KSbSe2", "space_group": "P2/c", "property": "relaxed structure and ground state", "method": {"name": "PBE", "program": "dft", "in_general": "The crystal is relaxed with density functional theory in a plane-wave PAW code, using PBE, a GGA functional, with spin. DFT starts from a learned potential's guess (PET-MAD or PET-OMat) where that lies near the starting structure, and from the starting structure too where the guess goes far. A few collinear magnetic orders are tried wherever a moment survives, and the relaxation keeps the starting symmetry unless such an order lowers it. All this is at 0 K, for perfectly ordered crystals, without zero-point energy, spin–orbit coupling, a Hubbard U or long-range dispersion forces."}, "structure": {"cell": {"a": 6.68, "b": 6.623, "c": 13.541, "beta": 112.57}, "sites": [["K", "4g", 0.1367, 0.2372, 0.1207], ["Sb", "4g", 0.4194, 0.3001, 0.8785], ["Se", "4g", 0.2127, 0.2722, 0.6449], ["Se", "4g", 0.3706, 0.3106, 0.3863]], "relaxed_in": "PBE", "starting_structure": "a measured one from the Crystallography Open Database", "before_relaxation": {"space_group": "P-1", "cell": {"a": 6.445, "b": 6.45, "c": 12.481, "alpha": 99.25, "beta": 99.44, "gamma": 103.16}, "sites": [["K", "2i", 0.0637, 0.3241, 0.1536], ["K", "2i", 0.4159, 0.7264, 0.5868], ["Sb", "2i", 0.0792, 0.1955, 0.6512], ["Sb", "2i", 0.4912, 0.7759, 0.086], ["Se", "2i", 0.0631, 0.2142, 0.4057], ["Se", "2i", 0.1036, 0.2157, 0.8792], ["Se", "2i", 0.4758, 0.8173, 0.8646], ["Se", "2i", 0.4909, 0.2526, 0.6762]]}}, "values": {"volume_Å3_per_atom": 34.57, "density_g_per_cm3": 3.83, "formation_energy_eV_per_atom": -0.71, "band_gap_eV": 1.15, "least_direct_gap_eV": 1.27, "magnetic_order": "none"}, "measured": ["The calculation began from the structure of COD 7221206 (Zeitschrift für Naturforschung B 32, 1346, 1977)."], "notes_on_the_results": {"notes": ["Relaxed KSbSe₂: space group P2/c, 16 atoms in the primitive cell, 34.57 Å³ per atom, 3.83 g/cm³", "The crystal began in space group P-1 with 16 atoms in the primitive cell, and ended within 0.03 Å of this higher symmetry.", "Neighbours: K has 6 Se at 3.29 to 3.46 Å [KSe₆ octahedron, angles 72 to 105°]. Sb has 4 Se (2 at 2.60 to 2.61 and 2 at 2.93 to 2.95 Å, the nearest two 102° apart) [SbSe₄, with angles of 87 to 178°]. Se1 has 2 Sb at 2.60 and 2.93 Å (93° apart) and 3 K (1 at 3.29, 1 at 3.41 and 1 at 3.46 Å). Se2 has 2 Sb at 2.61 and 2.95 Å (93° apart) and 3 K (2 at 3.36 and 1 at 3.39 Å).", "DFT ends in this structure from a learned potential's guess, which lay near the starting structure.", "Formation energy: −0.710 eV per atom, from bcc K (space group Im-3m), rhombohedral Sb (space group R-3m) and trigonal Se (space group P3_121).", "Magnetism: no moments survive from a start with parallel spins.", "Band gap (PBE): 1.15 eV, indirect, from the zone-boundary point k = (0, 0.5, 0) to the zone-boundary point k = (0.5, 0.5, 0). The least direct gap is 1.27 eV, at the zone-boundary point k = (0.5, 0.5, 0). Here k is in the reciprocal axes of the conventional cell."]}, "run_times": {"this_calculation": ["PBE single point (16 atoms, 24 k-points, spin-polarised): 47 s on 4 vCPUs (Intel Xeon).", "PBE relaxation, 3 runs (16 atoms): from 7 s (18 k-points, 6 steps) to 30 s (24 k-points, 11 steps) on 16 vCPUs, summing to 54 s.", "PBE single point with band energies (16 atoms, 18 k-points, bands at 73 k-points): 9 s on 16 vCPUs (AMD EPYC).", "PBE single point with band energies (16 atoms, 18 k-points, bands at 30 k-points): 14 s on 4 vCPUs (AMD EPYC).", "Together these used 21 vCPU-minutes."]}}